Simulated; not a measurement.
{"film": "amorphous HfAl₂O₅", "guest": "V", "method": "Plane-wave PAW DFT in our DFT code, at Γ, in fixed periodic cells with one added atom of the guest. Many starts were proposed by a learned potential, and r²SCAN found every structure here, with a cutoff of 330 eV, coarse grids and a held total spin. Energies are single points at those structures, with a free spin and the program's search for lower electronic states, in r²SCAN, r²SCAN+rVV10 and PBEsol at 570 eV, and in HSE06 and DD-PBE0 at 510 eV. (The cutoffs are smooth, and the program's warnings quote their upper ends, 10% higher.) Another method may prefer another site, spin or path than r²SCAN's. DD-PBE0 is PBE0 with 1/ε∞ of exact exchange, here 0.3. A full shell with a wide gap was tested for a magnetic state only in r²SCAN. There is no spin–orbit coupling, and no thermal or zero-point term. A cell's highest filled and lowest empty Kohn–Sham levels are given where they lie at the guest, shifted for its images, which can put them outside the gap.", "cells": "The film is modelled by 6 periodic cells, with no surface, which were chosen from 8 for a low energy and a wide gap. First the learned potential PET-MAD-S 1.6 quenched them from the melt at a median rate of about 70 K/ps, with springs to keep hot anions from pairing. r²SCAN, in an earlier build of our DFT code, then aged each by keeping whichever of over 100 local disturbances lowered it, and r²SCAN+rVV10 relaxed it to zero stress. This record uses 2 of them.", "check_against_measurements": "We found no measured energy of solution or charge level to check these against. Ten ions' bonds in silica, two silicate glasses and As₂Se₃ were a mean of 3.7% from those in X-ray absorption, and mostly too long, which missed our mark of 3%. The measured ions have compensating charges nearby, which these lack, and six are in a glass of another composition.", "known_errors": "Cells scatter by a median 0.14 eV, and in 10 trials another seed's first search moved the stablest energy by a mean of 0.15 eV (each about 6% of a typical one), and at worst by 0.65 eV. In cells four times as large, 9 energies at charge +1 moved by a mean of 0.02 eV (about 1%), 16 at +2 by 0.10 eV (2%), and 10 at higher charges by 0.25 eV (5%), and at worst by 0.53 eV. About a tenth of charged sites have a potential that is centred away from the guest, and can be further off. VASP's r²SCAN, at the same structures, differed from 21 energies of solution by a mean of 0.04 eV (1.5%). A search twice as hard found a site over 0.1 eV lower for 16 of 81 charges, and ended that much higher for 3. Real films have rarer and deeper sites, and other defects, than a few small cells do, and their density may differ.", "film_alone": {"atoms_in_a_cell": {"Al": 28, "Hf": 14, "O": 70}, "density_g_per_cm3": 5.83, "r²SCAN_permittivity_at_Γ_as_a_median_of_three_cells": {"static": 13.56, "optical": 3.38}, "gap_at_Γ_eV": {"r²SCAN": 4.77, "r²SCAN+rVV10": 4.72, "PBEsol": 4.12, "HSE06": 5.89, "DD-PBE0": 7.15}}, "definitions": "An energy of solution is that of moving one atom from its own crystal (bcc V, relaxed in each semilocal method on a dense mesh), or from the vacuum, to the lowest site found in a cell. Any electrons go to or from the middle of that method's gap. A real contact sets another Fermi level, and each eV higher adds the charge × 1 eV, so a negative energy needn't mean that the metal dissolves. A charge is the whole cell's, and needn't be the guest's oxidation state. Its images are corrected by Kumagai and Oba's scheme. Charges from 0 to +5 were tried. A learned potential relaxed over 100 starts in a cell, in its voids and its bonds, and at each charge r²SCAN relaxed the lowest few and some others. In cell 1 r²SCAN also started from low sites found there for Sn, In and Fe. In cell 2 r²SCAN also started from low sites found there for Ta, Ir and Ru. The guest replaces no atom, so a slow reaction with the film could end lower. A charge has values only if r²SCAN leaves no loose electron, hole or spin in the film in at least half of the cells, though the film's own bonds may take up or give a pair of electrons. A level under 0 or over the gap lies in a band. Two of the film's atoms count as bonded up to 0.33 Å over their covalent radii's sum, unless both are Si, Ge, B or P and they share two or more N, O or C neighbours. A bond is listed as broken or made only if their distance also changes by over 0.5 Å, and a metal's contacts with metals, Si or Ge aren't listed.", "stablest_charge_at_mid-gap": {"r²SCAN": "+2", "PBEsol": "+3", "HSE06": "+3", "DD-PBE0": "+3"}, "references'_moments_μB": {"the_free_atom": 5.0}, "mean_charge_levels_over_the_valence_edge_eV": {"r²SCAN": {"+5/+4": 0.64, "+4/+3": 1.49, "+2/+1": 3.39, "+1/0": 3.66}, "r²SCAN+rVV10": {"+5/+4": 0.62, "+4/+3": 1.5, "+3/+2": 2.22, "+2/+1": 3.35, "+1/0": 3.65}, "PBEsol": {"+5/+4": 0.76, "+4/+3": 1.74, "+3/+2": 2.28, "+2/+1": 2.88, "+1/0": 2.95}, "HSE06": {"+5/+4": 1.01, "+4/+3": 1.97, "+3/+2": 2.98, "+2/+1": 4.32, "+1/0": 4.56}, "DD-PBE0": {"+5/+4": 1.53, "+4/+3": 2.51, "+3/+2": 3.64, "+2/+1": 5.1, "+1/0": 5.33}}, "methods_agree_on": {"the_stablest_charge": false, "the_sign_from_its_crystal": true, "the_sign_from_the_free_atom": true}, "by_charge": {"0": {"mean_from_its_crystal_eV": {"r²SCAN": 1.18, "r²SCAN+rVV10": 1.03, "PBEsol": 1.76}, "mean_from_the_free_atom_eV": {"r²SCAN": -3.47, "r²SCAN+rVV10": -3.88, "PBEsol": -4.21, "HSE06": -2.83, "DD-PBE0": -2.76}, "r²SCAN_lowest_sites": {"cell 1": {"film's_bonds_changed": {"broken": {"Hf–O": 1}, "made": {"Al–O": 1}}, "neighbours_Å": "O 2.10, O 2.11, O 2.17, O 2.19, O 2.75, Hf 2.77", "guest's_Bader_charge_e": 0.93, "cell's_moment_μB": 3.0, "guest's_Hirshfeld_moment_μB": 2.46, "highest_filled_level": {"over_the_film's_valence_edge_eV": 2.73, "share_on_the_guest": 0.78}, "lowest_empty_level": {"over_the_film's_valence_edge_eV": 4.46, "share_on_the_guest": 0.26}}, "cell 2": {"film's_bonds_changed": {"broken": {"Al–O": 10, "Hf–O": 8}, "made": {"Al–O": 13, "Hf–O": 5}}, "guest's_Bader_charge_e": 1.05, "cell's_moment_μB": 3.0, "guest's_Hirshfeld_moment_μB": 2.57, "highest_filled_level": {"over_the_film's_valence_edge_eV": 3.25, "share_on_the_guest": 0.81}, "lowest_empty_level": {"over_the_film's_valence_edge_eV": 4.72, "share_on_the_guest": 0.15}}}}, "+1": {"mean_from_its_crystal_eV": {"r²SCAN": -0.09, "r²SCAN+rVV10": -0.25, "PBEsol": 0.88}, "mean_from_the_free_atom_eV": {"r²SCAN": -4.74, "r²SCAN+rVV10": -5.16, "PBEsol": -5.09, "HSE06": -4.45, "DD-PBE0": -4.53}, "r²SCAN_lowest_sites": {"cell 1": {"charge_correction_in_that_eV": 0.17, "film's_bonds_changed": {"broken": {"Al–O": 10, "Hf–O": 3}, "made": {"Al–O": 6, "Hf–O": 4}}, "guest's_Bader_charge_e": 1.5, "cell's_moment_μB": 2.0, "guest's_Hirshfeld_moment_μB": 2.67}, "cell 2": {"charge_correction_in_that_eV": 0.1, "film's_bonds_changed": {"broken": {"Al–O": 10, "Hf–O": 8}, "made": {"Al–O": 13, "Hf–O": 5}}, "guest's_Bader_charge_e": 1.27, "cell's_moment_μB": 2.0, "guest's_Hirshfeld_moment_μB": 2.05, "highest_filled_level": {"over_the_film's_valence_edge_eV": 2.33, "share_on_the_guest": 0.77}, "lowest_empty_level": {"over_the_film's_valence_edge_eV": 3.75, "share_on_the_guest": 0.6}}}}}, "doubts": ["Some of these results are doubtful; see the notes after them."], "notes_on_the_results": {"doubts": ["At charge 0 in cell 1, a site that was lower only by the film's own settling was passed over.", "At charge +1 in cell 1, in r²SCAN, r²SCAN+rVV10, PBEsol, HSE06 and DD-PBE0, an electron lies in the film, away from the guest.", "At charge +1 in cell 1, the film ends 1.00 eV lower in r²SCAN once the guest is taken out again, and that gain isn't counted.", "At charge +1, the cells' sites rank quite differently in PBEsol than in r²SCAN, so the mean there is probably too high, and its levels unsure.", "At charge +2 in cell 1, the film ends 1.00 eV lower in r²SCAN once the guest is taken out again, and that gain isn't counted.", "At charge +2, the cells' sites rank quite differently in PBEsol than in r²SCAN, so the mean there is probably too high, and its levels unsure.", "At charge +3 in cell 1, the film ends 1.29 eV lower in r²SCAN once the guest is taken out again, and that gain isn't counted."]}, "run_times": ["the guest's starting places, by geometry alone, 2 runs: 6 to 8 s each on 4 vCPUs (AMD EPYC 9755).", "relaxations with a learned potential, and not DFT, 24 runs (113 atoms): 7 to 21 s each on one shared H100.", "relaxations at each charge, in r²SCAN at the searches' cutoff, in our DFT code, 2 runs (113 atoms): 254 s each on one H100.", "relaxations at each charge, in r²SCAN at the searches' cutoff, in our DFT code, 13 runs (113 atoms): 510 to 4,330 s each on 4 vCPUs (AMD EPYC 9755).", "relaxations of the film with the guest taken out, in r²SCAN at the searches' cutoff, in our DFT code, 15 runs (112 atoms): 112 to 1,013 s each on 4 vCPUs (AMD EPYC 9755).", "single points in r²SCAN, with the search for lower states, in our DFT code, 15 runs (112 atoms): 75 to 586 s each on 8 vCPUs (AMD EPYC 9755).", "single points in r²SCAN, then r²SCAN+rVV10, then PBEsol, with the search for lower states, in our DFT code, 14 runs (112 to 113 atoms): 82 to 556 s each on 8 vCPUs (AMD EPYC, AMD EPYC 9755).", "single points in HSE06, then DD-PBE0, with the search for lower states, in our DFT code, 2 runs (112 atoms): 20 to 22 s each on one H200.", "single points in HSE06, then DD-PBE0, with the search for lower states, in our DFT code, 12 runs (113 atoms): 18 to 58 s each on one H100.", "the free atom in r²SCAN, in our DFT code (1 atoms): 92 s on 8 vCPUs (AMD EPYC).", "the free atom in r²SCAN+rVV10, in our DFT code (1 atoms): 97 s on 8 vCPUs (AMD EPYC).", "the free atom in PBEsol, in our DFT code (1 atoms): 85 s on 8 vCPUs (AMD EPYC).", "the free atom in HSE06, in our DFT code (1 atoms): 114 s on 8 vCPUs (AMD EPYC).", "the free atom in DD-PBE0, in our DFT code (1 atoms): 273 s on 8 vCPUs (Intel Xeon 6975P-C).", "the guest's own crystal, relaxed in r²SCAN, in our DFT code (1 atoms): 15 s on 8 vCPUs (AMD EPYC).", "the guest's own crystal, relaxed in r²SCAN+rVV10, in our DFT code (1 atoms): 14 s on 8 vCPUs (AMD EPYC).", "the guest's own crystal, relaxed in PBEsol, in our DFT code (1 atoms): 9 s on 8 vCPUs (AMD EPYC)."]}